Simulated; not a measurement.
{"formula": "MgCl2", "space_group": "R-3m", "property": "refractive index and optical absorption", "method": {"name": "r²SCAN+rVV10 by independent particles, moved to HSE06's gap, without excitons, local fields, phonons or spin–orbit coupling", "program": "dft", "known_error": "In our tests on 54 crystals with direct gaps over 1.2 eV, it missed the refractive index measured below the gap by 3% on average, while Abbe numbers were about a quarter too high, and absorption near the edge was often only half the measured."}, "notes": ["Local fields would lower the index and the absorption most for light polarised perpendicular to its layers. In our tests on four layered semiconductors, that index less the one within the layers was 0.2 to 0.6 too high, so a large birefringence may be half the real one, and a small one many times too small or of the wrong sign.", "The onsets rest on HSE06's gap, which is too narrow in such halides, and leave out excitons, which lower a real edge and so take back part of that error. In our tests on five, that gap lay from 1.5 eV under the measured edge of absorption to 0.3 above it.", "The remaining notes are on the crystal's structure and ground state.", "The gap of a halide in r²SCAN+rVV10 is typically 25 to 35% too narrow, by our tests."], "values": {"refractive_index_at_long_wavelengths": 1.71, "electronic_permittivity": 2.92, "refractive_index_at_589_nm": 1.73, "refractive_index_at_589_nm_by_polarisation": {"across c": 1.74, "along c": 1.71}, "birefringence_at_long_wavelengths": 0.023, "birefringence_at_589_nm": 0.024, "abbe_number": 53, "onset_of_direct_absorption_at_1_per_μm_eV": 7.06, "onset_above_band_gap_eV": 0.09, "onset_of_direct_absorption_at_10_per_μm_eV": 7.83, "direct_absorption_at_589_nm_per_μm": 0, "efficiency_of_an_ideal_solar_cell_0.5_μm_thick_by_direct_absorption_percent": 0.0}, "measured": ["Measured: refractive index 1.6.", "Measured: refractive index 1.675 (hexagonal, at 589 nm, in the basal plane, 298 K).", "Measured: refractive index 1.59 (chloromagnesite, at 589 nm, along c).", "Measured: refractive index 1.675 (at 589 nm).", "Measured: refractive index 1.675 (chloromagnesite, at 589 nm, in the basal plane).", "Measured: refractive index 1.59 (298 K).", "Measured: refractive index 1.59 (at 589.3 nm, along c)."], "structure": {"cell": {"a": 3.624, "c": 17.513}, "sites": [["Mg", "3a", 0, 0, 0], ["Cl", "6c", 0, 0, 0.2553]], "relaxed_in": "r²SCAN+rVV10", "starting_structure": "a calculated one from the Materials Project"}, "ground_state": {"method": "r²SCAN+rVV10", "program": "dft", "energy_above_hull_meV_per_atom": 0, "magnetic_order": "none"}, "notes_on_the_results": {"notes": ["Every transition is moved up by 0.62 eV, which makes the least direct gap 6.97 eV, as in HSE06. That is also its band gap.", "The transition across r²SCAN+rVV10's least direct gap, at Γ, is allowed: its Kane energy 2|p|²/m is 3.35 eV, as a mean over polarisations (0.00 across c and 10 along c).", "Some polarisation reaches 1 per μm at 6.98 eV, and at 7.26 eV all of them do, a spread of 0.28 eV. By axis, it is first reached at 7.26 eV across c and 6.98 eV along c.", "Up to 14 eV, the mean ε₂, smoothed, has peaks of 7.0 at 9.8 eV, 6.8 at 10.4 eV and 6.2 at 12.4 eV."]}, "run_times": {"this_property": ["HSE06 single point with band energies (3 atoms, 108 k-points, bands at 1 k-point): 7 s on 16 vCPUs (AMD EPYC).", "r²SCAN+rVV10 single point with independent-particle optics, 2 runs (3 atoms, 256 k-points): 6 s (1 k-point for the optics, 9 empty bands) and 23 s (15 empty bands) on 4 vCPUs (AMD EPYC).", "Together these used 3.8 vCPU-minutes."]}}